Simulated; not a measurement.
{"formula": "KCaAlTe3", "space_group": "Cmcm", "property": "spin–orbit splittings at the band edges", "method": {"name": "r²SCAN with spin–orbit coupling", "program": "dft", "known_error": "In our tests on 11 semiconductors with no atom heavier than tellurium, r²SCAN's split-off energies were typically 5% under the measured ones (in Carrier and Wei, arXiv:cond-mat/0403409), while its gaps are usually too narrow, and its spin splittings have had only one test against measurement (Sakano et al., arXiv:1205.3005)."}, "notes": ["The bands, and so the gap, were made self-consistent with spin–orbit coupling, with no atom moved.", "The crystal has an inversion, which with time reversal keeps every level twofold, so no band's spins are split.", "The remaining notes are on the crystal's structure and ground state.", "The gap in r²SCAN+rVV10 is typically 20 to 30% too narrow, by our tests.", "With spin–orbit coupling a gap in r²SCAN+rVV10 is usually too narrow, so it needn't be nearer the real one than the gap without."], "structure": {"cell": {"a": 4.368, "b": 15.488, "c": 12.083}, "sites": [["K", "4c", 0, 0.2534, 0.25], ["Ca", "4a", 0, 0, 0], ["Al", "4c", 0, 0.5443, 0.25], ["Te", "4c", 0, 0.9359, 0.25], ["Te", "8f", 0, 0.3645, 0.5718]], "relaxed_in": "r²SCAN+rVV10", "starting_structure": "a calculated one from the Alexandria database"}, "values": {"r²SCAN_gap_without_the_coupling_eV": 1.66, "r²SCAN_gap_with_the_coupling_eV": 1.52, "valence_top_at": "Γ", "conduction_bottom_at": "Γ", "valence_spin_splitting_meV": 0, "valence_spin_splitting_coefficient_α_eV_Å": 0, "conduction_spin_splitting_meV": 0, "conduction_spin_splitting_coefficient_α_eV_Å": 0}, "ground_state": {"method": "r²SCAN+rVV10", "program": "dft", "energy_above_hull_meV_per_atom": 35, "magnetic_order": "none"}, "notes_on_the_results": {"notes": ["Without the coupling, neither edge is a threefold level that lies clear of the other bands, so no split-off energy is given."]}, "run_times": {"this_property": ["r²SCAN single point, 2 runs (12 atoms): 12 s (24 k-points) and 21 s (120 k-points) on 4 vCPUs (Intel Xeon).", "r²SCAN single point with band energies (12 atoms, 24 k-points, bands at 49 k-points): 15 s on 16 vCPUs (Intel Xeon).", "r²SCAN single point with band energies (12 atoms, 24 k-points, bands at 4 k-points): 25 s on 4 vCPUs (Intel Xeon).", "r²SCAN+SOC single point with band energies (12 atoms, 24 k-points, with a search for the band edges over many further k-points): 31 s on 16 vCPUs (Intel Xeon).", "Together these used 16 vCPU-minutes."]}}